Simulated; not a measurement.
{"formula": "BiCu2O3", "space_group": "C2/m", "property": "electric field gradients and quadrupole couplings", "method": {"name": "r²SCAN+U (U = 3 eV on Cu)", "program": "dft", "known_error": "These runs use the DFT code's usual PAW data, as the ground state did."}, "notes": ["Spin–orbit coupling is left out, which can move the gradients at and beside Bi. In our tests it moved some heavy elements' by next to nothing, and Bi's in Bi₂Se₃ by over half.", "The gradients are those of the magnetic state, whose order, uneven filling of the orbitals or slight distortion can give a site a gradient or an asymmetry that the structure's symmetry forbids. Where it makes a site's atoms differ, the largest is given. An NQR line leaves out the hyperfine field of that order, which would split it.", "The remaining notes are on the crystal's structure and ground state.", "r²SCAN+U can choose the wrong magnetic order, or give one to a crystal that really has none."], "caution": "Some of these results are doubtful; see the notes after them.", "values": {"sites": {"Bi": {"Vzz_1e21_V_per_m2": -33.1, "asymmetry": 0.48, "Vzz_axis": "at 38° to its shortest bond (to O)", "isotope": "209Bi", "quadrupole_coupling_size_MHz": 338, "highest_NQR_line_MHz": 55.2}, "Cu1": {"Vzz_1e21_V_per_m2": -11.8, "asymmetry": 0.13, "isotope": "63Cu", "quadrupole_coupling_size_MHz": 62.6, "highest_NQR_line_MHz": 31.4}, "Cu2": {"Vzz_1e21_V_per_m2": -4.19, "asymmetry": 0.26, "isotope": "63Cu", "quadrupole_coupling_size_MHz": 22.3, "highest_NQR_line_MHz": 11.3}, "Cu3": {"Vzz_1e21_V_per_m2": -5.32, "asymmetry": 0.56, "isotope": "63Cu", "quadrupole_coupling_size_MHz": 28.3, "highest_NQR_line_MHz": 14.9}, "O1": {"Vzz_1e21_V_per_m2": -2.76, "asymmetry": 0.4, "isotope": "17O", "quadrupole_coupling_size_MHz": 1.71, "highest_NQR_line_MHz": 0.498}, "O2": {"Vzz_1e21_V_per_m2": 3.69, "asymmetry": 0.94, "isotope": "17O", "quadrupole_coupling_size_MHz": 2.28, "highest_NQR_line_MHz": 0.609}}}, "structure": {"cell": {"a": 9.171, "b": 6.399, "c": 6.074, "beta": 116.32}, "sites": [["Bi", "4i", 0.3708, 0, 0.6546], ["Cu", "2a", 0, 0, 0], ["Cu", "2c", 0, 0, 0.5], ["Cu", "4e", 0.25, 0.25, 0], ["O", "4g", 0, 0.2867, 0], ["O", "8j", 0.1732, 0.2038, 0.6571]], "relaxed_in": "r²SCAN+U (U = 3 eV on Cu)", "starting_structure": "a guess, made by putting other elements into another crystal's structure, and relaxing or resizing it with learned potentials"}, "ground_state": {"method": "r²SCAN+U", "program": "dft", "energy_above_hull_meV_per_atom": 97, "magnetic_order": "ferrimagnetic", "kind_of_order_is_decided_in_this_method": false}, "notes_on_the_results": {"notes": ["The gradients are for atoms at rest. Vzz is the tensor's principal value of largest size. A coupling is the size of eQVzz/h, for the isotope's tabulated quadrupole moment Q (Stone, IAEA, INDC(NDS)-0833, 2021, and for Bi arXiv:2503.19488). A site's number counts its element's sites in the structure's order.", "By Löwdin's projections in the DFT code, Bi's p orbital along the axis of Vzz holds 0.64 electrons, and the two across it 0.54 each on average. These counts move charge from anions to cations, so they compare only between sites with like neighbours, and to about 0.03 electron. In our tests an imbalance of under 0.2 electron followed the gradient poorly.", "At Cu1, Cu2, Cu3, O1 and O2, a coarser mesh of k-points may change the gradient by up to a quarter, or by 0.04 × 10²¹ V/m² where it is small.", "Where the asymmetry is near 1, Vzz's sign and axis say little.", "The remaining notes are on the crystal's structure and ground state.", "The crystal's relaxation began in space group P2_1/c with 24 atoms in the primitive cell, and ended within 0.03 Å of the higher symmetry of space group C2/m.", "The electrons with a U may settle in several states, and this is the lowest that a search found in this cell.", "The crystal comes out as a metal with its U, which suits insulators: a U favours moments, and an order of charges or orbitals that would open a gap can be missed."]}, "run_times": {"this_property": ["r²SCAN+U single point with electric field gradients (24 atoms, 616 k-points, spin-polarised): 2.4 min on 16 vCPUs (Intel Xeon).", "r²SCAN+U single point with electric field gradients on a coarser k-mesh as a check (24 atoms, 280 k-points, spin-polarised): 67 s on 16 vCPUs (Intel Xeon).", "r²SCAN+U single point (24 atoms, 120 k-points, spin-polarised): 62 s on 16 vCPUs (Intel Xeon).", "Together these used 72 vCPU-minutes."]}}